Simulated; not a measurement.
{"formula": "Ba4GaI2Br", "space_group": "P2/m", "property": "relaxed structure and formation energy", "method": {"name": "r²SCAN+rVV10", "program": "dft"}, "notes": ["A learned potential took the relaxation's first steps, and DFT finished it. No distortion of lower symmetry was looked for, except any that an order of spins or orbitals brings, so the crystal may be unstable against one.", "The values with spin–orbit coupling rest on a further run, with no atom moved. All the others leave it out.", "The hull is built from a list of measured and predicted phases of these elements, in the same method. Most of those were relaxed by a learned potential and then loosely by DFT, which in a few left the potential's cell as it was.", "The states at the Fermi level are averaged over about 0.1 eV.", "A label such as Ba1 counts that element's sites, in the structure's order.", "Our list of phases has no other structure of this formula, so none was compared."], "values": {"formation_energy_eV_per_atom": -1.416, "energy_above_hull_meV_per_atom": 17, "cohesive_energy_eV_per_atom": 3.46, "band_gap_eV": 0.0, "states_at_fermi_level_per_eV_per_atom": 0.37, "unenhanced_sommerfeld_coefficient_mJ_per_K2_per_mol_of_atoms": 0.88, "density_g_per_cm3": 4.8, "volume_Å3_per_atom": 41.18, "magnetic_order": "none", "formation_energy_with_spin_orbit_eV_per_atom": -1.409, "band_gap_with_spin_orbit_eV": 0.0, "states_at_fermi_level_with_spin_orbit_per_eV_per_atom": 0.37, "dimensions_of_bonding": 3, "is_polar": false, "nearest_neighbours_Å": {"Ba–Ga": 3.26, "Ba–Br": 3.37, "Ba–I": 3.55}, "neighbours": {"Ba1": "1 Ga at 3.26 Å, 2 Br at 3.37 Å and 3 I (2 at 3.55 and 1 at 3.69 Å)", "Ba2": "2 Ga at 3.30 Å, 1 Br at 3.40 Å and 3 I (1 at 3.55 and 2 at 3.62 Å)", "Ga": "6 Ba (2 at 3.26 and 4 at 3.30 Å) [octahedron]", "I1": "6 Ba at 3.55 Å", "I2": "6 Ba (4 at 3.62 and 2 at 3.69 Å)", "Br": "6 Ba (4 at 3.37 and 2 at 3.40 Å)"}, "lowest_mixture_of_other_formulas": [{"formula": "Ba6GaI5", "space_group": "C2/m", "share_of_atoms": 0.6, "formation_energy_eV_per_atom": -1.452, "structure_is_from": "Alexandria"}, {"formula": "Ba5GaBr4", "space_group": "I4/m", "share_of_atoms": 0.25, "formation_energy_eV_per_atom": -1.648, "structure_is_from": "Alexandria"}, {"formula": "Ba2Ga2Br", "space_group": "R-3m", "share_of_atoms": 0.125, "formation_energy_eV_per_atom": -1.206, "structure_is_from": "Alexandria"}, {"formula": "Ba", "share_of_atoms": 0.025}], "energy_above_that_mixture_meV_per_atom": 17}, "structure": {"cell": {"a": 8.4, "b": 4.686, "c": 8.786, "beta": 107.71}, "sites": [["Ba", "2m", 0.2463, 0, 0.7764], ["Ba", "2n", 0.2336, 0.5, 0.2241], ["Ga", "1a", 0, 0, 0], ["I", "1f", 0, 0.5, 0.5], ["I", "1g", 0.5, 0, 0.5], ["Br", "1e", 0.5, 0.5, 0]], "relaxed_in": "r²SCAN+rVV10", "before_relaxation": {"source": "a calculated one from the Alexandria database", "space_group": "P2/m", "cell": {"a": 8.588, "b": 4.765, "c": 8.928, "beta": 107.81}, "sites": [["Ba", "2m", 0.2426, 0, 0.7789], ["Ba", "2n", 0.2298, 0.5, 0.2218], ["Ga", "1a", 0, 0, 0], ["I", "1f", 0, 0.5, 0.5], ["I", "1g", 0.5, 0, 0.5], ["Br", "1e", 0.5, 0.5, 0]]}}, "notes_on_the_results": {"notes": ["Through its 3 I and 2 Br, Ba1 shares edges with 8 Ba, and corners with 9 Ba (Ba–Br/I–Ba 82 to 180°). Through its 3 I and 1 Br, Ba2 shares edges with 5 Ba, and corners with 10 Ba (Ba–Br/I–Ba 81 to 180°). That count leaves out Ga.", "The formation energy is relative to bcc Ba, α-Ga, solid I₂ and solid Br₂.", "No lower state came from starting with parallel or opposed spins."], "on_the_method": {"known_error": "On compounds with a large volume per atom in our tests, it missed measured formation enthalpies by 0.06 eV per atom and volumes by 1.7% on average. Its competing phases and elements may have used any of our builds. Put on one zero, their energies agreed within 0.13 meV per atom in nine of ten, but about one magnetic run in fifty ended in another state."}}, "run_times": {"relaxation_and_ground_state": ["The learned potential PET-MAD, first guess at the structure, which DFT may not use (8 atoms): 11 s on 4 vCPUs (Intel Xeon).", "r²SCAN+rVV10 single point, 5 runs (8 atoms): from 17 s (120 k-points, light settings) to 29 s (32 k-points, spin-polarised) on 4 vCPUs (Intel Xeon), summing to 1.8 min.", "r²SCAN+rVV10 single point, 6 runs (spin-polarised, light settings): from 8 s (8 atoms, 96 k-points) to 25 s (16 atoms, 48 k-points) on 16 vCPUs (Intel Xeon), summing to 92 s.", "r²SCAN+rVV10 relaxation, 2 runs (8 atoms): 18 s (280 k-points, 5 steps) and 22 s (120 k-points, 6 steps) on 16 vCPUs.", "r²SCAN+rVV10 single point with band energies (8 atoms, 140 k-points, bands at 216 k-points): 26 s on 16 vCPUs (Intel Xeon).", "r²SCAN+rVV10 single point with density of states (8 atoms, 54 k-points, 432-point k-mesh for the density of states): 14 s on 16 vCPUs (Intel Xeon).", "r²SCAN+rVV10+SOC single point with density of states (8 atoms, 54 k-points, 432-point k-mesh for the density of states): 44 s on 16 vCPUs (Intel Xeon).", "Together these used 65 vCPU-minutes."]}}